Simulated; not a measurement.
{"formula": "C13H12N4O", "space_group": "P-1", "property": "Bader charges", "method": {"name": "r²SCAN+rVV10, with Bader's analysis of the density", "program": "our DFT code", "known_error": "In our tests on over 100 crystals, our DFT code's and VASP's mean charges of an element differed by 0.01 e in the median, and by about 0.3 e at most, in perchlorates, where our DFT code's match a calculation with all the electrons."}, "notes": ["Sites are numbered by element in the order of the structure's list, and are given only where an element's atoms differ by 0.05 e or more.", "A Bader charge is not an oxidation state: in a salt it's usually smaller, and in an alloy it also counts how the atoms share the space.", "Our own script averages the atoms' charges, and gives any maximum of the density on a bond between two like atoms of a non-metal or metalloid to those atoms.", "The remaining notes are on the crystal's structure and ground state.", "In a crystal of molecules, the gap in r²SCAN+rVV10 was typically 35 to 45% narrower than by G₀W₀ in our tests."], "structure": {"cell": {"a": 7.047, "b": 7.467, "c": 11.097, "alpha": 74.8, "beta": 84.12, "gamma": 85.38}, "sites": [["C", "2i", 0.03, 0.2427, 0.1665], ["C", "2i", 0.1356, 0.6714, 0.2398], ["C", "2i", 0.1449, 0.5072, 0.1853], ["C", "2i", 0.1547, 0.8037, 0.4169], ["C", "2i", 0.1451, 0.2541, 0.0553], ["C", "2i", 0.2607, 0.451, 0.5428], ["C", "2i", 0.2598, 0.5193, 0.0737], ["C", "2i", 0.3221, 0.2713, 0.621], ["C", "2i", 0.3245, 0.1059, 0.5834], ["C", "2i", 0.3803, 0.2649, 0.7391], ["C", "2i", 0.3863, 0.9392, 0.6619], ["C", "2i", 0.444, 0.0978, 0.8166], ["C", "2i", 0.4476, 0.9345, 0.7782], ["H", "2i", 0.0581, 0.7779, 0.5024], ["H", "2i", 0.0644, 0.8705, 0.7984], ["H", "2i", 0.1028, 0.9239, 0.3474], ["H", "2i", 0.1407, 0.1506, 0.0031], ["H", "2i", 0.2445, 0.5644, 0.5885], ["H", "2i", 0.2972, 0.8268, 0.4383], ["H", "2i", 0.2788, 0.1115, 0.4921], ["H", "2i", 0.3522, 0.6342, 0.0373], ["H", "2i", 0.3744, 0.3913, 0.7706], ["H", "2i", 0.3886, 0.8111, 0.633], ["H", "2i", 0.492, 0.096, 0.9066], ["H", "2i", 0.4968, 0.8034, 0.8383], ["O", "2i", 0.1032, 0.8262, 0.1709], ["N", "2i", 0.0297, 0.3676, 0.233], ["N", "2i", 0.1657, 0.645, 0.3633], ["N", "2i", 0.2243, 0.4716, 0.4286], ["N", "2i", 0.2623, 0.392, 0.0089]], "relaxed_in": "r²SCAN+rVV10", "starting_structure": "a measured one from the Crystallography Open Database"}, "values": {"mean_charges_e": {"C": 0.35, "H": 0.07, "O": -1.2, "N": -1.05}, "charges_of_unlike_sites_e": {"C1": 0.56, "C2": 1.5, "C3": 0.58, "C4": 0.29, "C5": 0.56, "C6": 0.65, "C7": 0.57, "C8": -0.01, "C9": -0.04, "C10": -0.04, "C11": -0.04, "C12": -0.03, "C13": -0.04, "H1": 0.07, "H2": 0.1, "H3": 0.09, "H4": 0.11, "H5": 0.08, "H6": 0.05, "H7": 0.07, "H8": 0.09, "H9": 0.08, "H10": 0.05, "H11": 0.05, "H12": 0.05, "N1": -1.25, "N2": -0.86, "N3": -0.79, "N4": -1.28}, "mean_basin_volumes_Å3": {"C": 9.7, "H": 6.3, "O": 17.9, "N": 14.3}}, "ground_state": {"method": "r²SCAN+rVV10", "program": "our DFT code", "energy_above_hull_meV_per_atom": 264, "magnetic_order": "none"}, "notes_on_the_results": {"notes": ["The remaining notes are on the crystal's structure and ground state.", "Its volume ends 7% smaller than in the measured structure from which it began. The calculation leaves out thermal and zero-point expansion."]}, "run_times": {"this_property": ["Our DFT code, r²SCAN+rVV10 single point with Bader charges (60 atoms, 80 k-points): 19 s on 16 vCPUs (AMD EPYC)."]}}